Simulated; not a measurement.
{"formula": "SrMnOS", "space_group": "Pnma", "property": "band gap", "method": {"name": "HSE06, without phonons or spin–orbit coupling", "program": "dft", "known_error": "In our tests on 44 magnetic insulators of 3d metals, HSE06 missed the measured gap, mostly an edge of absorption, by 0.7 eV on average, and was usually too wide."}, "notes": ["Whether the gap is direct is judged in the zone of the magnetic cell, which is twice as large as the crystal's primitive cell and folds its bands.", "Excitations within a partly filled d shell can absorb light far below this gap.", "The remaining notes are on the crystal's structure and ground state.", "r²SCAN can choose the wrong magnetic order, or give one to a crystal that really has none."], "structure": {"cell": {"a": 6.007, "b": 3.962, "c": 13.535}, "sites": [["Sr", "4c", 0.2513, 0.25, 0.0924], ["Mn", "4c", 0.3284, 0.25, 0.8132], ["O", "4c", 0.1601, 0.25, 0.6896], ["S", "4c", 0.2548, 0.25, 0.4156]], "relaxed_in": "r²SCAN", "starting_structure": "a calculated one from the Open Quantum Materials Database"}, "values": {"band_gap_eV": 3.62, "gap_type": "indirect", "least_direct_gap_eV": 3.67}, "ground_state": {"method": "r²SCAN", "program": "dft", "energy_above_hull_meV_per_atom": 4, "band_gap_eV": 2.55, "magnetic_order": "antiferromagnetic"}, "run_times": {"this_property": ["HSE06 single point with band energies (32 atoms, 16 k-points, bands at 5 k-points, spin-polarised): 58 s on 32 vCPUs (AMD EPYC)."]}}